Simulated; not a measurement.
{"formula": "WOF4", "space_group": "P-1", "property": "relaxed structure and ground state", "method": {"name": "vdW-DF3-opt2", "program": "VASP 6.6.1", "in_general": "The crystal is relaxed with density functional theory in VASP, a plane-wave PAW code, using vdW-DF3-opt2, a nonlocal van der Waals functional, with spin. DFT starts from a learned potential's guess (PET-MAD or PET-OMat) where that lies near the starting structure, and from the starting structure too where the guess goes far. A few collinear magnetic orders are tried wherever a moment survives, and the relaxation keeps the starting symmetry unless such an order lowers it. All this is at 0 K, for perfectly ordered crystals, without zero-point energy, spin–orbit coupling or a Hubbard U. VASP gives the energies, forces and stresses, and our own optimiser moves the atoms and the cell, with the stress corrected for the finite cutoff.", "caveats": ["The real crystal has rings of four W joined through F, with O and F mixed on outer sites. This is an ordered model of it, in P-1."]}, "structure": {"cell": {"a": 5.044, "b": 8.617, "c": 8.644, "alpha": 112.53, "beta": 93.8, "gamma": 93.91}, "sites": [["W", "2i", 0.0201, 0.1957, 0.2766], ["W", "2i", 0.2705, 0.7214, 0.2453], ["O", "2i", 0.1348, 0.1696, 0.0901], ["O", "2i", 0.3787, 0.5327, 0.219], ["F", "2i", 0.0842, 0.3436, 0.8455], ["F", "2i", 0.1151, 0.5977, 0.6686], ["F", "2i", 0.1308, 0.7761, 0.4619], ["F", "2i", 0.1136, 0.9872, 0.2927], ["F", "2i", 0.3224, 0.2996, 0.4254], ["F", "2i", 0.3243, 0.9119, 0.7906], ["F", "2i", 0.3556, 0.7429, 0.0495], ["F", "2i", 0.4341, 0.1308, 0.635]], "relaxed_in": "vdW-DF3-opt2", "starting_structure": "a guess, made by exchanging O and F in an entry of the Crystallography Open Database", "before_relaxation": {"space_group": "P-1", "cell": {"a": 5.15, "b": 8.676, "c": 8.676, "alpha": 112.42, "beta": 93, "gamma": 93}, "sites": [["W", "2i", 0, 0.2059, 0.2941], ["W", "2i", 0.2649, 0.7368, 0.2368], ["O", "2i", 0.1081, 0.1684, 0.1078], ["O", "2i", 0.3448, 0.5554, 0.228], ["F", "2i", 0.0782, 0.3331, 0.8331], ["F", "2i", 0.1081, 0.6078, 0.6684], ["F", "2i", 0.1285, 0.7816, 0.4734], ["F", "2i", 0.1285, 0.9734, 0.2816], ["F", "2i", 0.3103, 0.2844, 0.4224], ["F", "2i", 0.3103, 0.9224, 0.7844], ["F", "2i", 0.3448, 0.728, 0.0554], ["F", "2i", 0.4419, 0.1355, 0.6355]]}}, "values": {"volume_Å3_per_atom": 14.35, "density_g_per_cm3": 5.32, "formation_energy_eV_per_atom": -2.681, "band_gap_eV": 4.34, "least_direct_gap_eV": 4.34, "magnetic_order": "none"}, "notes_on_the_results": {"notes": ["Relaxed WOF₄: space group P-1, 24 atoms in the primitive cell, 14.35 Å³ per atom, 5.32 g/cm³", "Neighbours: W1 and W2 have 1 O at 1.69 Å and 5 F (4 at 1.85 to 1.94 and 1 at 2.36 to 2.37 Å) [WOF₅ octahedron, uneven bonds, angles 78 to 102°]. O1 and O2 have 1 W at 1.69 Å. F1, F2, F5, F6, F7 and F8 have 1 W at 1.85 to 1.86 Å. F3 and F4 have 2 W (1 at 1.94 and 1 at 2.36 to 2.37 Å) (165 to 172° apart).", "The strongest bonds, judged by their lengths, form separate W₄O₄F₁₆ groups, and the shortest contact between those is F–F at 2.71 Å.", "DFT ends in this structure both from the starting structure and from a learned potential's guess.", "Formation energy: −2.681 eV per atom, from bcc W (space group Im-3m), O₂ molecules and F₂ molecules.", "Magnetism: no moments survive from a start with parallel spins.", "Band gap (vdW-DF3-opt2): 4.34 eV, direct, at a point near k = (0.44, −0.47, 0.35). The valence bands are as high at the zone-boundary point k = (0.5, −0.5, 0.5), to within 0.01 eV. Here k is in the reciprocal axes of the conventional cell."]}, "run_times": {"this_calculation": ["The learned potential PET-MAD, first guess at the structure, which DFT may not use (24 atoms): 15 s on 4 vCPUs (AMD EPYC).", "VASP, vdW-DF3-opt2 single point, 2 runs (24 atoms, 16 k-points, spin-polarised, light settings): 1.9 to 9.2 min each on 32 vCPUs (AMD EPYC).", "The learned potential PET-OMat, finite-difference Hessian to precondition DFT's relaxation, 3 runs (24 atoms): 12 to 14 s each on 4 vCPUs (AMD EPYC), summing to 38 s.", "VASP, vdW-DF3-opt2 relaxation, 3 runs (24 atoms): from 11 min (72 k-points, 3 steps) to 16 min (12 k-points, 16 steps) on 32 vCPUs, summing to 39 min.", "VASP, vdW-DF3-opt2 single point with band energies (24 atoms, 36 k-points, bands at 169 k-points): 7.7 min on 32 vCPUs (AMD EPYC).", "Together these used 31 vCPU-hours."]}}